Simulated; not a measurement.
{"formula": "V2Co", "space_group": "P4_2/mnm", "property": "magnetocrystalline anisotropy and orbital moments", "method": {"name": "r²SCAN with spin–orbit coupling, in the projected form, by second variation, summed by tetrahedra, without the spins' canting", "program": "dft", "known_error": "On 20 ferromagnetic metals in our tests, given their measured structures and orders, it had the measured easy direction for 16 and the anisotropy constant within a factor of two for 10, but another order can reverse its sign. r²SCAN has no unique form for spins that can tilt. On 60 random magnets with small cells, in the DFT code but with smearing, older PAW data and coarser k-meshes, the spin–orbit part in its multicollinear form, which we trust less, differed from the projected form's by a median of 21%, and had the other sign for 6."}, "notes": ["The anisotropy is for 0 K, and includes the dipolar energy. We haven't tested the orbital moments against measurements.", "The remaining notes are on the crystal's structure and ground state.", "r²SCAN puts the magnetic metals Cr, Fe and Co too low in energy beside many of their compounds, so one that has been made can seem unstable, most of all where that element is among its competing phases."], "caution": "The crystal's structure or ground state is in some doubt; see the notes after the results.", "structure": {"cell": {"a": 8.887, "c": 4.58}, "sites": [["V", "4f", 0.393, 0.393, 0], ["V", "8i", 0.1262, 0.4641, 0], ["V", "8j", 0.1796, 0.1796, 0.2522], ["Co", "2a", 0, 0, 0], ["Co", "8i", 0.0685, 0.7429, 0]], "relaxed_in": "r²SCAN", "starting_structure": "a calculated one from the Open Quantum Materials Database"}, "values": {"anisotropy_constant_MJ_per_m3": -0.26, "anisotropy_energy_meV_per_magnetic_atom": -0.058, "easy_plane_at_right_angles_to": "c", "direction_is_clear_of_the_k_point_error": true, "orbital_moments_μB": {"spins along c": {"V1": 0.001, "V2": 0.001, "V3": -0.001, "Co1": 0.041, "Co2": 0.029}, "spins along a": {"V1": 0.012, "V2": -0.004, "V3": -0.002, "Co1": 0.055, "Co2": 0.038}}}, "ground_state": {"method": "r²SCAN", "program": "dft", "energy_above_hull_meV_per_atom": 27, "magnetic_order": "antiferromagnetic"}, "notes_on_the_results": {"notes": ["In the calculated order, spins are parallel out to 2.37 Å, and opposed in all of the Co2–Co2 pairs at 3.91 Å and in none at 4.09 Å. An element's sites are numbered as they come in the structure. The real crystal's pattern can be another.", "Spin–orbit coupling is added to the collinear state by second variation. In r²SCAN the spin moments within atomic spheres are V1 ±0.10, V2 ±0.10, Co1 ±0.92, Co2 ±0.75 μB.", "The spins lie in the plane at right angles to c. Along c they cost 0.058 meV per magnetic atom more, so K = −0.258 MJ/m³, to within about 0.015 from the k-points and how they are summed.", "In meV per magnetic atom, the energy along a less that along c is made of −0.049 from spin–orbit coupling in second variation with smearing, −0.007 from removing the smearing and −0.003 from the dipolar fields between the atoms (without a sample's shape). Half the change in each element's spin–orbit energy is V +0.004, Co −0.052. That splits what two elements cause together equally between them, and would add up to the first part if second order were exact.", "Orbital moments are means over a site's atoms, projected on orthogonalised (Löwdin) atomic orbitals, in second variation, and positive where parallel to the atom's spin.", "The dipolar part is summed over the spin density of the run without spin–orbit coupling. It leaves out each atom's field on itself, taking an atom to be all the points that lie nearest to it.", "In its projected form, r²SCAN sees the spin density only along the direction that is being tested, so a tilt of the spins away from that direction has no exchange field. Symmetry lets the spins cant when they lie along some of these directions. The projected form leaves out the energy of that canting, which can exceed the whole anisotropy, and reverse its sign.", "The finest k-mesh has 864 points. The directions' energies are summed on it by tetrahedra, which have no smearing but converge more slowly with the k-mesh. The density, the spin and orbital moments and the elements' shares have a Gaussian smearing of 0.1 eV. The PAW data and the cutoff, of 561 eV, are the defaults of the DFT code.", "The remaining notes are on the crystal's structure and ground state.", "DFT often gives a metal weak moments that the real one lacks, so this one's may not be real."]}, "run_times": {"this_property": ["r²SCAN single point (30 atoms, 108 k-points, spin-polarised): 33 s on 16 vCPUs (Intel Xeon).", "NumPy and SciPy, dipolar sum over the spin density: 8 s on 16 vCPUs (Intel Xeon).", "r²SCAN single point with force-theorem magnetic anisotropy, continued from the converged state (30 atoms, 108 k-points, 864-point k-mesh for the non-self-consistent bands, spin-polarised): 7.1 min on 16 vCPUs (Intel Xeon).", "Together these used 2.1 vCPU-hours."]}}